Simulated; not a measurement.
{"formula": "HfZn3", "space_group": "Pm-3m", "property": "relaxed structure and formation energy", "method": {"name": "r²SCAN", "program": "dft", "known_error": "On alloys and other crystals with few anions or none in our tests, it missed measured formation enthalpies by 0.05 eV per atom and volumes by 1.5% on average. Its competing phases and elements may have used any of our builds. Put on one zero, their energies agreed within 0.13 meV per atom in nine of ten, but about one magnetic run in fifty ended in another state."}, "notes": ["A learned potential took the relaxation's first steps, and DFT finished it. No distortion of lower symmetry was looked for, except any that an order of spins or orbitals brings, so the crystal may be unstable against one.", "The values with spin–orbit coupling rest on a further run, with no atom moved. All the others leave it out.", "The hull is built from a list of measured and predicted phases of these elements, in the same method. Most of those were relaxed by a learned potential and then loosely by DFT, which in a few left the potential's cell as it was.", "In our tests the cohesive energies of 22 transition metals missed by 0.4 eV per atom on average, and a compound carries its elements' errors in proportion.", "The states at the Fermi level are averaged over about 0.1 eV.", "The formation energy is relative to hcp Hf and hcp Zn."], "values": {"formation_energy_eV_per_atom": -0.216, "energy_above_hull_meV_per_atom": 26, "cohesive_energy_eV_per_atom": 2.91, "band_gap_eV": 0.0, "states_at_fermi_level_per_eV_per_atom": 0.57, "unenhanced_sommerfeld_coefficient_mJ_per_K2_per_mol_of_atoms": 1.34, "density_g_per_cm3": 9.74, "volume_Å3_per_atom": 15.97, "magnetic_order": "none", "formation_energy_with_spin_orbit_eV_per_atom": -0.215, "band_gap_with_spin_orbit_eV": 0.0, "states_at_fermi_level_with_spin_orbit_per_eV_per_atom": 0.56, "dimensions_of_bonding": 3, "is_polar": false, "nearest_neighbours_Å": {"Hf–Zn": 2.83}, "neighbours": {"Hf": "12 Zn at 2.83 Å [cuboctahedron]", "Zn": "4 Hf at 2.83 Å and 8 Zn at 2.83 Å [cuboctahedron]"}, "shortest_distances_of_other_pairs_Å": {"Hf–Hf": 4.0}, "lowest_mixture_of_other_formulas": [{"formula": "Hf6Zn23", "space_group": "Fm-3m", "share_of_atoms": 0.659, "formation_energy_eV_per_atom": -0.219, "structure_is_from": "Alexandria"}, {"formula": "HfZn2", "space_group": "Fd-3m", "share_of_atoms": 0.341, "formation_energy_eV_per_atom": -0.288, "structure_is_from": "the Materials Project"}], "energy_above_that_mixture_meV_per_atom": 26}, "structure": {"cell": {"a": 3.998}, "sites": [["Hf", "1a", 0, 0, 0], ["Zn", "3c", 0, 0.5, 0.5]], "relaxed_in": "r²SCAN", "before_relaxation": {"source": "a calculated one from the Alexandria database", "space_group": "Pm-3m", "cell": {"a": 4.038}, "sites": [["Hf", "1a", 0, 0, 0], ["Zn", "3c", 0, 0.5, 0.5]]}}, "notes_on_the_results": {"notes": ["Another structure of this formula, one from the Materials Project in space group P6_3/mmc, lies 18 meV per atom below the crystal. That structure has a formation energy of −0.234 eV per atom and 15.6 Å³ per atom, and is listed with 8 atoms in its primitive cell. On its own mesh of k-points, that structure's gap is zero in r²SCAN.", "The relaxed crystal is itself among the listed phases, one built by analogy with a form of TiZn₃.", "No lower state came from starting with parallel or opposed spins."]}, "run_times": {"relaxation_and_ground_state": ["The learned potential PET-MAD, first guess at the structure, which DFT may not use (4 atoms): 16 s on 4 vCPUs (AMD EPYC).", "r²SCAN single point, 10 runs: from 4 s (4 atoms, 500 k-points, light settings) to 13 s (8 atoms, 432 k-points, spin-polarised, light settings) on 4 vCPUs (Intel Xeon), summing to 63 s.", "r²SCAN relaxation, 2 runs (4 atoms, 4 steps): 6 s (686 k-points) and 13 s (3,456 k-points) on 4 vCPUs (Intel Xeon).", "r²SCAN single point with band energies (4 atoms, 686 k-points, bands at 140 k-points): 8 s on 4 vCPUs (Intel Xeon).", "r²SCAN single point with density of states (4 atoms, 2,000 k-points): 8 s on 4 vCPUs (Intel Xeon).", "r²SCAN+SOC single point with density of states (4 atoms, 2,000 k-points): 13 s on 16 vCPUs (Intel Xeon).", "Together these used 11 vCPU-minutes."]}}